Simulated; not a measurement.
{"material": "amorphous As₁₈S₈₂", "family": "selector and phase-change alloys", "design": {"base": "S", "second": "As", "second_percent": 18, "third": null, "third_percent": 0, "fourth": null, "fourth_percent": 0}, "nominal_atomic_percent": {"As": 18.0, "S": 82.0}, "method": "One cell of this glass, which learned potentials quenched from the melt and DFT then relaxed. One cell's values scatter about the glass's. The melts were cooled under a load, which was chosen to bring six trial glasses near their measured densities. So fast a quench leaves more disorder than a real glass has, and the composition may really crystallise or unmix. VASP then calculated the cells in r²SCAN+rVV10 at one k-point, without spin. A cell counts as relaxed if no force is over 0.15 eV/Å. A learned potential proposes how the ions follow a strain or a field, and directions in which it slides are pinned. That can leave one cell's modulus a fifth too high. The moduli are Voigt's averages, an upper bound. Neighbours are counted within 0.4 Å of the sum of their covalent radii but not across four-membered rings, and their means are over the atoms. The mean bond length averages each kind of bond's median. The formation energy is from the elements' crystals and molecules, whose runs had their own cutoff and k-meshes, with no correction. The electrons' responses are plain r²SCAN's. The spectrum is of independent electrons on a finer mesh, with the empty bands raised by HSE06's shift. Tauc's line is fitted where α is 100,000 to 400,000 per cm. The index is at 1550 nm, from that spectrum alone. The index leaves out the defects' absorption, below the Tauc gap or under 0.25 eV in r²SCAN. A nearly gapless cell's index can be a fifth from the others'.", "check_against_measurements": {"summary": "Against measurements on chalcogenide films and glasses, this method's mean error, and its root-mean-square error in a change, were: density 3% low and 4% (32 cases, and 1 with no value); Young's modulus 14% low and 20% (32 cases); index 7% high and 11% (18 cases); dielectric constant κ 4% high and 24% (8 cases, and 2 with no value); Tauc gap 22% low and 29% (27 cases). Over amorphous materials of all sorts, they were 1% high and 2% for 50 bond lengths, and 1% high and 13% for 53 coordination numbers. Between like materials the Tauc gap did no better than predicting no change. There were too few cases to judge dielectric constant κ. No formation energy or thermal conductivity was compared.", "properties": {"density": {"bar": "met", "least_change_taken_as_resolved": "10%"}, "Young's modulus": {"bar": "missed, with an error in a change of 20%, against a bar of 13% and 44% for predicting no change", "least_change_taken_as_resolved": "22%"}, "refractive index": {"bar": "missed, with an error in a change of 11%, against a bar of 3.5% and 22% for predicting no change", "least_change_taken_as_resolved": "13%"}, "mean bond length": {"bar": "missed, with an error in a change of 2.7% among films, against a bar of 2% and 22% for predicting no change", "least_change_taken_as_resolved": "4%"}, "mean coordination number": {"bar": "missed, with an error in a change of 13% (15% among films), against a bar of 10% and 69% for predicting no change", "least_change_taken_as_resolved": "17%"}}, "failed": {"Tauc gap, between like materials": "an error in a change of 29%, against a bar of 9% and 24% for predicting no change"}}, "atoms_in_the_cell": {"As": 18, "S": 82}, "density_g_per_cm3": 2.364, "youngs_modulus_gpa": 10.197, "mean_coordination": 2.18, "mean_bond_length_angstrom": 2.171, "formation_energy_ev_per_atom": 0.03, "refractive_index": 2.167, "tauc_gap_ev": 2.412, "bulk_modulus_gpa": 8.795, "shear_modulus_gpa": 3.902, "hse06_gap_between_levels_at_gamma_ev": 0.939, "failures": ["It gave no response to a field. Its Born charges missed their sum rule by over 0.1 e an atom, as a stalled run's can, and it is left out."], "structure_from_the_learned_potential": {"cubic_cell_side_angstrom": 13.78, "positions_angstrom": {"As": [[13.486, 0.256, 2.413], [7.348, 2.733, 5.737], [10.379, 6.67, 7.047], [2.571, 12.311, 8.083], [9.504, 12.449, 6.432], [4.27, 0.782, 0.66], [8.915, 4.387, 3.537], [4.737, 5.568, 9.719], [12.049, 3.883, 7.661], [0.661, 11.092, 0.976], [3.4, 11.137, 2.963], [13.132, 1.867, 12.999], [4.239, 8.448, 8.051], [12.277, 5.618, 4.485], [0.122, 4.304, 10.414], [10.858, 10.49, 0.856], [4.682, 0.483, 7.066], [12.607, 10.383, 9.932]], "S": [[2.916, 7.284, 12.234], [13.182, 11.276, 7.91], [13.131, 2.179, 10.771], [5.484, 7.003, 3.691], [12.81, 9.519, 0.558], [2.675, 5.402, 4.165], [11.345, 1.079, 2.778], [7.662, 0.298, 1.243], [9.359, 0.589, 7.647], [1.282, 10.607, 12.561], [7.413, 4.917, 5.142], [6.251, 4.929, 11.286], [7.933, 11.352, 7.667], [12.23, 1.905, 6.556], [6.317, 4.932, 8.178], [2.059, 8.499, 8.754], [5.091, 10.009, 9.468], [0.386, 12.973, 8.457], [12.242, 6.887, 12.936], [8.005, 12.714, 11.757], [10.822, 7.322, 4.954], [12.348, 12.738, 12.294], [8.802, 6.984, 0.2], [13.178, 12.897, 4.391], [5.293, 2.337, 4.802], [2.943, 13.237, 6.034], [2.0, 13.704, 11.558], [3.996, 9.86, 6.255], [5.961, 0.496, 2.334], [10.045, 8.206, 10.235], [12.78, 10.974, 3.812], [8.577, 4.934, 0.271], [5.919, 1.62, 11.443], [1.925, 1.123, 13.176], [7.705, 11.298, 13.14], [10.824, 9.448, 8.846], [1.325, 6.039, 2.754], [11.078, 12.682, 0.073], [1.903, 9.62, 2.112], [4.96, 11.016, 1.291], [1.288, 8.281, 6.86], [6.294, 9.661, 1.996], [8.658, 2.184, 4.009], [7.638, 6.441, 8.801], [2.793, 11.88, 12.077], [3.58, 3.593, 9.862], [10.185, 7.283, 1.671], [10.854, 10.872, 3.157], [2.539, 2.122, 3.454], [10.038, 4.436, 6.781], [8.211, 12.145, 1.278], [4.261, 2.663, 6.561], [3.684, 7.119, 4.686], [11.137, 5.536, 11.72], [11.297, 12.092, 10.644], [3.415, 2.679, 1.688], [0.516, 2.202, 3.346], [10.798, 2.318, 13.447], [13.39, 5.229, 6.45], [2.553, 12.958, 2.089], [5.321, 7.832, 1.833], [1.915, 10.05, 6.06], [7.161, 10.32, 6.072], [3.575, 0.335, 9.038], [8.228, 7.461, 7.144], [3.892, 5.781, 13.425], [11.358, 0.791, 8.031], [5.803, 6.062, 12.954], [11.153, 2.757, 1.618], [5.734, 2.32, 13.376], [6.045, 13.394, 11.318], [13.763, 7.191, 3.788], [7.364, 4.553, 1.849], [8.126, 12.919, 4.644], [6.353, 11.922, 5.075], [11.374, 6.549, 10.02], [1.84, 4.053, 8.893], [5.667, 8.776, 11.008], [4.157, 8.869, 12.427], [11.818, 6.172, 0.972], [1.414, 4.394, 12.245], [0.05, 3.955, 13.682]]}}, "structure_relaxed_by_dft": {"cubic_cell_side_angstrom": 14.085, "positions_angstrom": {"As": [[13.947, 0.308, 2.608], [7.398, 2.508, 5.759], [10.378, 6.838, 7.148], [2.485, 12.69, 8.33], [9.698, 12.834, 6.388], [4.276, 0.896, 0.792], [8.911, 4.389, 3.686], [4.962, 5.635, 9.966], [12.085, 4.018, 7.769], [0.633, 11.278, 1.087], [3.456, 11.526, 3.156], [13.808, 1.93, 12.896], [4.262, 8.706, 8.354], [12.347, 5.812, 4.598], [0.428, 4.404, 10.352], [11.138, 10.834, 1.0], [4.683, 0.597, 7.438], [12.784, 10.834, 10.156]], "S": [[3.171, 7.466, 12.656], [13.332, 11.666, 8.085], [13.736, 2.214, 10.706], [5.481, 7.188, 3.825], [13.068, 9.725, 0.921], [2.534, 5.71, 4.276], [11.812, 1.305, 2.772], [7.737, 0.251, 1.162], [9.574, 0.559, 7.774], [1.277, 10.562, 13.07], [7.259, 4.716, 5.191], [6.395, 4.895, 11.584], [8.287, 11.574, 7.675], [12.329, 2.092, 6.571], [6.49, 5.091, 8.388], [2.051, 8.744, 8.998], [5.075, 10.242, 9.833], [0.293, 13.365, 8.485], [12.901, 7.056, 13.039], [7.777, 12.82, 11.974], [10.797, 7.448, 5.013], [12.8, 12.924, 12.679], [9.25, 6.892, 0.316], [13.448, 13.29, 4.565], [5.359, 1.908, 4.875], [3.106, 13.507, 6.279], [2.099, 13.603, 11.927], [4.032, 10.074, 6.517], [6.035, 0.408, 2.259], [10.393, 8.415, 10.411], [12.956, 11.399, 3.954], [8.895, 4.876, 0.412], [5.568, 1.408, 11.776], [1.959, 0.857, 13.425], [7.714, 11.47, 13.429], [11.041, 9.784, 9.093], [1.133, 6.271, 2.884], [11.584, 12.972, 0.208], [1.866, 10.002, 2.453], [4.967, 11.228, 1.456], [1.286, 8.559, 7.109], [6.334, 9.953, 2.242], [8.855, 2.151, 4.076], [7.719, 6.707, 8.931], [2.818, 11.81, 12.653], [3.839, 3.634, 9.786], [10.849, 7.27, 1.554], [11.032, 11.385, 3.252], [2.639, 2.303, 3.582], [10.048, 4.582, 6.927], [8.326, 12.415, 1.193], [4.416, 2.685, 6.537], [3.64, 7.38, 4.742], [11.715, 5.792, 11.791], [11.677, 12.657, 10.958], [3.459, 2.798, 1.781], [0.608, 2.292, 3.46], [11.561, 2.256, 13.655], [13.37, 5.502, 6.632], [2.635, 13.374, 2.265], [5.563, 8.04, 1.982], [1.974, 10.314, 6.321], [7.261, 10.63, 6.184], [3.329, 0.506, 9.263], [8.215, 7.594, 7.168], [4.109, 5.922, 13.816], [11.59, 0.859, 8.031], [6.015, 6.043, 13.268], [11.882, 2.859, 1.468], [5.662, 2.31, 13.631], [5.747, 13.497, 11.885], [13.821, 7.39, 3.894], [7.51, 4.56, 1.879], [8.164, 13.182, 4.682], [6.429, 12.313, 5.358], [11.768, 6.784, 10.08], [2.127, 4.201, 8.823], [5.808, 9.009, 11.305], [4.44, 9.029, 12.857], [12.438, 6.233, 0.729], [1.786, 4.406, 12.152], [0.432, 4.007, 13.596]]}}, "run_times": ["melt and quench on a learned NEP in LAMMPS, and an anneal on PET-MAD-S 1.6, 6 runs (100 atoms): 1,095 to 1,455 s each on 4 vCPUs (AMD EPYC).", "r²SCAN+rVV10 relaxation in VASP, 6 runs (100 atoms): 422 to 1,596 s each on 16 vCPUs (AMD EPYC, Intel Xeon).", "r²SCAN response to a field in VASP, with no result: 66 s on 16 vCPUs (Intel Xeon).", "r²SCAN+rVV10 elastic constants in VASP, 6 runs (100 atoms): 971 to 1,699 s each on 16 vCPUs (AMD EPYC, Intel Xeon).", "HSE06 levels in VASP, 4 runs (100 atoms): 150 to 1,166 s each on 16 vCPUs (AMD EPYC, Intel Xeon).", "r²SCAN optical spectrum in VASP, 4 runs (100 atoms): 432 to 711 s each on 16 vCPUs (AMD EPYC).", "r²SCAN response to a field in VASP, 3 runs (100 atoms): 1,943 to 4,174 s each on 16 vCPUs (AMD EPYC, Intel Xeon).", "r²SCAN+rVV10 force constants in VASP, 2 runs (100 atoms): 482 to 685 s each on 16 vCPUs (AMD EPYC, Intel Xeon)."]}